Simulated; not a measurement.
{"formula": "C8H13N2O5P", "space_group": "Pc", "property": "electric field gradients and quadrupole couplings", "method": {"name": "r²SCAN+rVV10", "program": "dft", "known_error": "In our tests on 74 crystals, 83 quadrupole couplings of various elements lay typically 10% from the measured ones, and within 25% four times in five, though small ones can be far off."}, "notes": ["The gradients are for atoms at rest. Vzz is the tensor's principal value of largest size. A coupling is the size of eQVzz/h, for the isotope's tabulated quadrupole moment Q (Stone, IAEA, INDC(NDS)-0833, 2021). A site's number counts its element's sites in the structure's order.", "Our tests had no ²H, and no ¹⁴N in a molecule. Where water or a CH₃, NH₃ or NH₄ group turns, a measured coupling is an average, and can be far smaller.", "The remaining notes are on the crystal's structure and ground state.", "The gap in r²SCAN+rVV10 is typically 20 to 30% too narrow, by our tests."], "caution": "Some of these results are doubtful; see the notes after them.", "values": {"sites": {"C1": {"Vzz_1e21_V_per_m2": 1.39, "asymmetry": 0.4}, "C2": {"Vzz_1e21_V_per_m2": 1.01, "asymmetry": 0.37}, "C3": {"Vzz_1e21_V_per_m2": -1.72, "asymmetry": 0.16}, "C4": {"Vzz_1e21_V_per_m2": 1.54, "asymmetry": 0.82}, "C5": {"Vzz_1e21_V_per_m2": 1.58, "asymmetry": 0.12}, "C6": {"Vzz_1e21_V_per_m2": -2.72, "asymmetry": 0.31}, "C7": {"Vzz_1e21_V_per_m2": 4.68, "asymmetry": 0.32}, "C8": {"Vzz_1e21_V_per_m2": 2.42, "asymmetry": 0.55}, "H1": {"Vzz_1e21_V_per_m2": 2.7, "asymmetry": 0.03, "isotope": "2H", "quadrupole_coupling_size_MHz": 0.186, "highest_NQR_line_MHz": 0.141}, "H2": {"Vzz_1e21_V_per_m2": 2.71, "asymmetry": 0.05, "isotope": "2H", "quadrupole_coupling_size_MHz": 0.187, "highest_NQR_line_MHz": 0.143}, "H3": {"Vzz_1e21_V_per_m2": 2.81, "asymmetry": 0.04, "isotope": "2H", "quadrupole_coupling_size_MHz": 0.194, "highest_NQR_line_MHz": 0.148}, "H4": {"Vzz_1e21_V_per_m2": 2.78, "asymmetry": 0.03, "isotope": "2H", "quadrupole_coupling_size_MHz": 0.192, "highest_NQR_line_MHz": 0.146}, "H5": {"Vzz_1e21_V_per_m2": 1.31, "asymmetry": 0.42, "isotope": "2H", "quadrupole_coupling_size_MHz": 0.09, "highest_NQR_line_MHz": 0.077}, "H6": {"Vzz_1e21_V_per_m2": 2.67, "asymmetry": 0.03, "isotope": "2H", "quadrupole_coupling_size_MHz": 0.184, "highest_NQR_line_MHz": 0.14}, "H7": {"Vzz_1e21_V_per_m2": 2.6, "asymmetry": 0.04, "isotope": "2H", "quadrupole_coupling_size_MHz": 0.18, "highest_NQR_line_MHz": 0.137}, "H8": {"Vzz_1e21_V_per_m2": 2.09, "asymmetry": 0.18, "isotope": "2H", "quadrupole_coupling_size_MHz": 0.145, "highest_NQR_line_MHz": 0.115}, "H9": {"Vzz_1e21_V_per_m2": 2.68, "asymmetry": 0.04, "isotope": "2H", "quadrupole_coupling_size_MHz": 0.185, "highest_NQR_line_MHz": 0.141}, "H10": {"Vzz_1e21_V_per_m2": 2.21, "asymmetry": 0.12, "isotope": "2H", "quadrupole_coupling_size_MHz": 0.153, "highest_NQR_line_MHz": 0.119}, "H11": {"Vzz_1e21_V_per_m2": 2.8, "asymmetry": 0.03, "isotope": "2H", "quadrupole_coupling_size_MHz": 0.193, "highest_NQR_line_MHz": 0.146}, "H12": {"Vzz_1e21_V_per_m2": 2.63, "asymmetry": 0.04, "isotope": "2H", "quadrupole_coupling_size_MHz": 0.182, "highest_NQR_line_MHz": 0.138}, "H13": {"Vzz_1e21_V_per_m2": 2.74, "asymmetry": 0.04, "isotope": "2H", "quadrupole_coupling_size_MHz": 0.189, "highest_NQR_line_MHz": 0.144}, "P": {"Vzz_1e21_V_per_m2": 3.31, "asymmetry": 0.53}, "O1": {"Vzz_1e21_V_per_m2": 8.08, "asymmetry": 0.41, "isotope": "17O", "quadrupole_coupling_size_MHz": 5.0, "highest_NQR_line_MHz": 1.45}, "O2": {"Vzz_1e21_V_per_m2": 26.8, "asymmetry": 0.57, "isotope": "17O", "quadrupole_coupling_size_MHz": 16.6, "highest_NQR_line_MHz": 4.71}, "O3": {"Vzz_1e21_V_per_m2": 7.56, "asymmetry": 0.12, "isotope": "17O", "quadrupole_coupling_size_MHz": 4.68, "highest_NQR_line_MHz": 1.4}, "O4": {"Vzz_1e21_V_per_m2": -18.1, "asymmetry": 0.21, "isotope": "17O", "quadrupole_coupling_size_MHz": 11.2, "highest_NQR_line_MHz": 3.33}, "O5": {"Vzz_1e21_V_per_m2": 11.0, "asymmetry": 0.82, "isotope": "17O", "quadrupole_coupling_size_MHz": 6.82, "highest_NQR_line_MHz": 1.86}, "N1": {"Vzz_1e21_V_per_m2": -6.99, "asymmetry": 0.95, "Vzz_axis": "at 89° to its shortest bond (to C)", "isotope": "14N", "quadrupole_coupling_size_MHz": 3.45, "highest_NQR_line_MHz": 3.41}, "N2": {"Vzz_1e21_V_per_m2": 3.53, "asymmetry": 0.94, "Vzz_axis": "at 89° to the line to its nearest atom, an H", "isotope": "14N", "quadrupole_coupling_size_MHz": 1.74, "highest_NQR_line_MHz": 1.72}}}, "structure": {"cell": {"a": 4.38, "b": 13.688, "c": 9.273, "beta": 113.52}, "sites": [["C", "2a", 0, 0.0186, 0], ["C", "2a", 0.023, 0.3987, 0.3413], ["C", "2a", 0.0252, 0.198, 0.9799], ["C", "2a", 0.2006, 0.1058, 0.9795], ["C", "2a", 0.3347, 0.3664, 0.8025], ["C", "2a", 0.6365, 0.3146, 0.9089], ["C", "2a", 0.8306, 0.4095, 0.1678], ["C", "2a", 0.8615, 0.3351, 0.0604], ["H", "2a", 0.2305, 0.0993, 0.8682], ["H", "2a", 0.1721, 0.3168, 0.7125], ["H", "2a", 0.2027, 0.3985, 0.8686], ["H", "2a", 0.2881, 0.4115, 0.3728], ["H", "2a", 0.3218, 0.1954, 0.2919], ["H", "2a", 0.4471, 0.1085, 0.0757], ["H", "2a", 0.4048, 0.4263, 0.7435], ["H", "2a", 0.6242, 0.1895, 0.7613], ["H", "2a", 0.753, 0.017, 0.9037], ["H", "2a", 0.783, 0.1451, 0.5688], ["H", "2a", 0.9302, 0.4516, 0.4018], ["H", "2a", 0.9712, 0.0259, 0.1112], ["H", "2a", 0.997, 0.3248, 0.3792], ["P", "2a", 0.1851, 0.0982, 0.4976], ["O", "2a", 0.1861, 0.1146, 0.3369], ["O", "2a", 0.3753, 0.255, 0.2324], ["O", "2a", 0.5323, 0.1049, 0.6297], ["O", "2a", 0.634, 0.4766, 0.1109], ["O", "2a", 0.9541, 0.1746, 0.5326], ["N", "2a", 0.0984, 0.2609, 0.0984], ["N", "2a", 0.7429, 0.2303, 0.8649]], "relaxed_in": "r²SCAN+rVV10", "starting_structure": "a measured one from the Crystallography Open Database"}, "ground_state": {"method": "r²SCAN+rVV10", "program": "dft", "energy_above_hull_meV_per_atom": 235, "magnetic_order": "none"}, "notes_on_the_results": {"notes": ["By Löwdin's projections, N1's p orbital along the axis of Vzz holds 1.44 electrons, and the two across it 1.10 each on average; N2's p orbital along the axis of Vzz holds 1.17 electrons, and the two across it 1.40 each on average. These counts move charge from anions to cations, so they compare only between sites with like neighbours, and to about 0.03 electron. In our tests such counts followed large changes of a gradient, but not always those of about 10%.", "Where the asymmetry is near 1, Vzz's sign and axis say little.", "The remaining notes are on the crystal's structure and ground state.", "Its volume ends 5% smaller than in the measured structure from which it began. The calculation leaves out thermal and zero-point expansion."]}, "run_times": {"this_property": ["r²SCAN+rVV10 single point with electric field gradients (58 atoms, 84 k-points): 30 s on 16 vCPUs (AMD EPYC).", "r²SCAN+rVV10 single point (58 atoms, 84 k-points): 48 s on 16 vCPUs (AMD EPYC).", "Together these used 21 vCPU-minutes."]}}